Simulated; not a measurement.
{"formula": "Sr4Sb2O", "space_group": "I4/mmm", "property": "refractive index and optical absorption", "method": {"name": "r²SCAN+rVV10 by independent particles, moved to HSE06's gap, without excitons, local fields, phonons or spin–orbit coupling", "program": "dft", "known_error": "In our tests on 54 crystals with direct gaps over 1.2 eV, it missed the refractive index measured below the gap by 3% on average, while Abbe numbers were about a quarter too high, and absorption near the edge was often only half the measured."}, "notes": ["If p, d or f levels of Sb form a band edge, spin–orbit coupling mixes them, which can shrink the spread between polarisations.", "The onsets share the error of HSE06's gap. In our tests on 150 semiconductors to which it gave 1 to 4 eV, HSE06 missed the measured gap by 0.3 eV on average, and was up to about 1 eV too narrow in ionic ones.", "Coordinates of k are in the reciprocal axes of the conventional cell.", "The remaining notes are on the crystal's structure and ground state.", "The gap in r²SCAN+rVV10 is typically 20 to 30% too narrow, by our tests.", "With spin–orbit coupling a gap in r²SCAN+rVV10 is usually too narrow, so it needn't be nearer the real one than the gap without."], "caution": "Some of these results are doubtful; see the notes after them.", "structure": {"cell": {"a": 4.957, "c": 17.214}, "sites": [["Sr", "4c", 0, 0.5, 0], ["Sr", "4e", 0, 0, 0.1682], ["Sb", "4e", 0, 0, 0.362], ["O", "2a", 0, 0, 0]], "relaxed_in": "r²SCAN+rVV10", "starting_structure": "a guess, made by putting other elements into another crystal's structure, and relaxing or resizing it with learned potentials"}, "values": {"refractive_index_at_long_wavelengths": 2.69, "electronic_permittivity": 7.24, "refractive_index_at_589_nm": 3.14, "refractive_index_at_589_nm_by_polarisation": {"across c": 3.18, "along c": 3.07}, "birefringence_at_long_wavelengths": 0.081, "birefringence_at_589_nm": 0.102, "abbe_number": null, "onset_of_direct_absorption_at_1_per_μm_eV": 1.7, "onset_above_band_gap_eV": 0.16, "onset_of_direct_absorption_at_10_per_μm_eV": 2.41, "direct_absorption_at_589_nm_per_μm": 4.9, "efficiency_of_an_ideal_solar_cell_0.5_μm_thick_by_direct_absorption_percent": 25.3}, "ground_state": {"method": "r²SCAN+rVV10", "program": "dft", "energy_above_hull_meV_per_atom": 0, "magnetic_order": "none"}, "notes_on_the_results": {"notes": ["Every transition is moved up by 0.26 eV, which makes the least direct gap 1.69 eV, as in HSE06. The band gap in HSE06 is 1.54 eV, and without phonons nothing is absorbed between the two.", "The transition across r²SCAN+rVV10's least direct gap, at the zone-boundary point k = (0, 0, 1), is allowed: its Kane energy 2|p|²/m is 4.36 eV, as a mean over polarisations (6.5 across c and 0.00 along c). That is summed over the 2 transitions within about 0.03 eV of the lowest.", "Some polarisation reaches 1 per μm at 1.69 eV, and at 2.32 eV all of them do, a spread of 0.63 eV. By axis, it is first reached at 1.69 eV across c and 2.32 eV along c.", "Up to 9 eV, the mean ε₂, smoothed, has peaks of 12 at 3.4 eV and 9.6 at 4.6 eV.", "Light of 589 nm lies above the direct gap, so the index there is the real part of a complex one, which we haven't tested and which can change fast with the wavelength. The mean index rises by 0.2836 from 656 to 486 nm, for an Abbe number of 7.6, which doesn't count, since the crystal absorbs at or near those wavelengths.", "Sunlight (AM1.5G) offers 27.6 mA/cm² above the band gap of 1.54 eV, of which a film 500 nm thick on a mirror, with no reflection at its front, absorbs 22.3 by direct transitions. With only the radiative loss of a perfect absorber with that gap, a film's efficiency would be 25.3%.", "Spin–orbit coupling, which is left out, narrows the least direct gap by 0.20 eV, and may move the onsets by as much. The absorption at 589 nm could then be much stronger.", "The remaining notes are on the crystal's structure and ground state.", "The crystal's relaxation began in space group I4mm with 7 atoms in the primitive cell, and ended within 0.03 Å of the higher symmetry of space group I4/mmm."]}, "run_times": {"this_property": ["HSE06 single point (7 atoms, 64 k-points): 12 s on 16 vCPUs (AMD EPYC).", "r²SCAN+rVV10 single point with independent-particle optics, 2 runs (7 atoms, 72 k-points): 17 s (1 k-point for the optics, 32 empty bands) and 68 s (58 empty bands) on 4 vCPUs (AMD EPYC).", "Together these used 8.9 vCPU-minutes."]}}